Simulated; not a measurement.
{"formula": "Pu2RuPt3Si4", "space_group": "P-4m2", "property": "relaxed structure and formation energy", "method": {"name": "r²SCAN", "program": "dft", "known_error": "On compounds of Pa to Cm in our tests, with or without rVV10, it missed over 50 measured formation enthalpies by 0.07 to 0.08 eV per atom and 147 volumes by 2.2% on average."}, "notes": ["A learned potential took the relaxation's first steps, and DFT finished it. No distortion of lower symmetry was looked for, except any that an order of spins or orbitals brings, so the crystal may be unstable against one.", "The values with spin–orbit coupling rest on a further run, with no atom moved and the spins started along c. All the others leave it out. With Pa to Cm we haven't tested the coupling's effect on the formation energy against measurement, and it can differ much between functionals and between programs.", "The hull is built from a list of measured and predicted phases of these elements, in the same method. Most of those were relaxed by a learned potential and then loosely by DFT, which in a few left the potential's cell as it was.", "In our tests the cohesive energies of 22 transition metals missed by 0.4 eV per atom on average, and a compound carries its elements' errors in proportion.", "In our tests the cohesive energies of Th to Cm missed by up to 1 eV per atom.", "The density takes Pu's mass number as 244.", "The states at the Fermi level are averaged over about 0.1 eV.", "A label such as Pt1 counts that element's sites, in the structure's order.", "Our list of phases has no other structure of this formula, so none was compared.", "A partly filled 5f shell has several states in r²SCAN, and a calculation can end in one that is up to 0.1 eV per atom above the lowest, with another gap and another ranking of the magnetic orders. In our tests, r²SCAN's volumes for metals with moments on plutonium ran from 6% too small to 10% too large.", "The moments on plutonium are the spins alone, without the orbital moment, which opposes the spin and is usually as large or larger. The real moments on plutonium, and their order, may be quite different, and in many such metals they vanish. With five 5f electrons plutonium's real moment is about 1 μB at most, and with six it is zero, so a larger spin here doesn't mean a larger real moment.", "Plutonium has no stable isotope, so this crystal is radioactive.", "DFT can miss strong correlation in the 5f bands of plutonium, so the real states at the Fermi level may be quite different.", "r²SCAN can give a metal moments that are too large, or that the real one lacks, and can choose the wrong order."], "caution": "Some of these results are doubtful; see the notes after them.", "values": {"formation_energy_eV_per_atom": -1.026, "energy_above_hull_meV_per_atom": 0, "cohesive_energy_eV_per_atom": 5.87, "band_gap_eV": 0.0, "states_at_fermi_level_per_eV_per_atom": 0.58, "unenhanced_sommerfeld_coefficient_mJ_per_K2_per_mol_of_atoms": 1.37, "density_g_per_cm3": 12.43, "volume_Å3_per_atom": 17.19, "magnetic_order": "antiferromagnetic", "kind_of_order_is_decided_in_this_method": true, "net_moment_μB_per_formula_unit": 0.0, "formation_energy_with_spin_orbit_eV_per_atom": -1.019, "band_gap_with_spin_orbit_eV": 0.0, "states_at_fermi_level_with_spin_orbit_per_eV_per_atom": 0.68, "dimensions_of_bonding": 3, "is_polar": false, "nearest_neighbours_Å": {"Pt–Si": 2.42, "Ru–Si": 2.45, "Pu–Pt": 3.18}, "neighbours": {"Pu": "6 Pt (4 at 3.18 and 2 at 3.26 Å), 8 Si at 3.20 Å and 2 Ru at 3.26 Å [1 more Si at 3.79 Å]", "Ru": "4 Si at 2.45 Å, 4 Pt at 2.95 Å and 4 Pu at 3.26 Å", "Pt1": "4 Si at 2.45 Å, 4 Ru at 2.95 Å and 4 Pu at 3.26 Å", "Pt2": "5 Si at 2.42 Å and 4 Pu at 3.18 Å", "Si1 and Si2": "4 Pt at 2.42 Å, 4 Si at 2.95 Å and 4 Pu at 3.20 Å", "Si3": "3 Pt (1 at 2.42 and 2 at 2.45 Å), 2 Ru at 2.45 Å and 4 Pu at 3.20 Å [1 more Pu at 3.79 Å]"}, "shortest_distances_of_other_pairs_Å": {"Pt–Pt": 3.84}, "lowest_mixture_of_other_formulas": [{"formula": "PuPt2Si2", "space_group": "P4/nmm", "share_of_atoms": 0.5, "formation_energy_eV_per_atom": -1.047, "structure_is_from": "the Materials Project"}, {"formula": "PuRuPtSi2", "space_group": "I-4m2", "share_of_atoms": 0.5, "formation_energy_eV_per_atom": -0.961, "structure_is_from": "Alexandria"}], "energy_above_that_mixture_meV_per_atom": -21}, "structure": {"cell": {"a": 4.173, "c": 9.869}, "sites": [["Pu", "2g", 0, 0.5, 0.2543], ["Ru", "1a", 0, 0, 0], ["Pt", "1b", 0.5, 0.5, 0], ["Pt", "2g", 0, 0.5, 0.6247], ["Si", "1c", 0.5, 0.5, 0.5], ["Si", "1d", 0, 0, 0.5], ["Si", "2g", 0, 0.5, 0.8704]], "relaxed_in": "r²SCAN", "before_relaxation": {"source": "a calculated one from the Alexandria database", "space_group": "P-4m2", "cell": {"a": 4.17, "c": 9.961}, "sites": [["Pu", "2g", 0, 0.5, 0.2544], ["Ru", "1a", 0, 0, 0], ["Pt", "1b", 0.5, 0.5, 0], ["Pt", "2g", 0, 0.5, 0.6263], ["Si", "1c", 0.5, 0.5, 0.5], ["Si", "1d", 0, 0, 0.5], ["Si", "2g", 0, 0.5, 0.87]]}}, "notes_on_the_results": {"notes": ["The formation energy is relative to distorted δ-Pu (not its usual form, antiferromagnetic in r²SCAN, unlike the real metal), hcp Ru, fcc Pt and diamond Si.", "The relaxed crystal is itself among the listed phases, one from Alexandria.", "In its magnetic order, a distortion shifts atoms by up to 0.01 Å, which is averaged out in the structure that is given."]}, "run_times": {"relaxation_and_ground_state": ["The learned potential PET-OMat, first guess at the structure, which DFT may not use (10 atoms): 9 s on 4 vCPUs (AMD EPYC).", "r²SCAN single point, 6 runs (spin-polarised): from 15 s (10 atoms, 64 k-points) to 69 s (20 atoms, 98 k-points, light settings) on 4 vCPUs (AMD EPYC), summing to 4.2 min.", "r²SCAN single point, 8 runs (spin-polarised): from 26 s (10 atoms, 576 k-points) to 6.7 min (20 atoms, 280 k-points) on 16 vCPUs, summing to 19 min.", "r²SCAN relaxation, 6 runs (spin-polarised): from 86 s (10 atoms, 256 k-points, 6 steps) to 22 min (20 atoms, 280 k-points, 7 steps) on 16 vCPUs, summing to 72 min.", "r²SCAN single point with band energies (20 atoms, 252 k-points, bands at 205 k-points, spin-polarised): 6.3 min on 16 vCPUs (Intel Xeon).", "r²SCAN single point with density of states (20 atoms, 72 k-points, 576-point k-mesh for the density of states, spin-polarised): 69 s on 16 vCPUs (AMD EPYC).", "r²SCAN+SOC single point with density of states (20 atoms, 72 k-points, 576-point k-mesh for the density of states): 50 min on 16 vCPUs (Intel Xeon).", "Together these used 40 vCPU-hours."]}}